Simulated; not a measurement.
{"formula": "RbPbPaS4", "space_group": "Imma", "property": "orbital make-up of the electronic states", "method": {"name": "r²SCAN+rVV10, with Löwdin's projections of the states", "program": "our DFT code", "known_error": "In our tests on 61 crystals, our DFT code and VASP agreed within 0.05 eV on a centre and 1 point on a share nine times in ten, but another choice of orbitals often changes a share by 10 to 60% of itself, and typically moves a centre by 0.1 eV, or by 0.3 for an early metal's d and 0.7 for a metal's p."}, "notes": ["Our DFT code projects the states on free atoms' orbitals, made orthogonal by Löwdin's method, and our own script averages over energy, so counts and shares are approximate.", "A shell's centre is the mean energy of the middle 80% of its filled states, over all its element's atoms, and its marks are the means around their 10% and 90% points. Its count includes its share of the bonds, so a formally empty shell has one too.", "Energies are from the valence-band top, and states are counted down to −12 eV, or −17 for Rb 4p, Pb 6s, Pb 6p, Pa 6d and S 3p. A shell may have gaps between its marks, so its centre is a mean and needn't be a level. Weight in a distant band can pull a mark far out, and the centre too.", "In reality the 5f states of Pa are much changed by spin–orbit coupling and by correlation, which are left out, so their figures are only a rough guide.", "The shares of the highest filled and the lowest empty state are means over any states that are degenerate with them. Those within 0.3 eV can differ, since a flatter band nearby can outweigh that state.", "The rest of the states lies in shells that aren't named, such as most elements' outer s, or in no orbital, as between the atoms. Most metals' empty p shells aren't projected on, so their neighbours' counts and shares take in part of that weight.", "The d shell of Pa is wide enough to take in part of the neighbours' states, so its weight in the filled states can be too high.", "These states are calculated without spin–orbit coupling, which would split Pb 6p and Rb 4p.", "The remaining notes are on the crystal's structure and ground state.", "Few compounds of Pa have been made, so a missing competing phase is likelier than usual.", "Without spin–orbit coupling, the gap in r²SCAN+rVV10 of a compound of Pb, Bi or Po can be far wider than the real one, as it is in PbTe and Bi₂Te₃.", "With spin–orbit coupling a gap in r²SCAN+rVV10 is usually too narrow, so it needn't be nearer the real one than the gap without."], "caution": "The crystal's structure or ground state is in some doubt; see the notes after the results.", "values": {"filled_shells": {"Rb 4p": {"electrons_per_atom": 6.0, "centre_eV": -10.34, "lower_mark_eV": -10.9, "upper_mark_eV": -10.2}, "Pb 6s": {"electrons_per_atom": 1.9, "centre_eV": -6.65, "lower_mark_eV": -9.1, "upper_mark_eV": -0.9}, "Pb 6p": {"electrons_per_atom": 1.5, "centre_eV": null, "lower_mark_eV": null, "upper_mark_eV": -1.6}, "Pa 6d": {"electrons_per_atom": 2.7, "centre_eV": null, "lower_mark_eV": null, "upper_mark_eV": -1.5}, "Pa 5f": {"electrons_per_atom": 1.7, "centre_eV": -1.47, "lower_mark_eV": -3.5, "upper_mark_eV": -0.7}, "S 3p": {"electrons_per_atom": 4.5, "centre_eV": -2.02, "lower_mark_eV": -3.4, "upper_mark_eV": -0.8}}, "shares_within_0.3_eV_of_the_valence_band_top_percent": {"S 3p": 60, "Pb 6s": 18, "Pa 5f": 17, "Pa 6d": 3, "Pb 6p": 1, "the rest": 1}, "shares_within_0.3_eV_of_the_conduction_band_bottom_percent": {"Pa 5f": 92, "Pb 6p": 3, "S 3p": 2, "Pa 6d": 1, "the rest": 1}, "shares_of_the_highest_filled_state_percent": {"S 3p": 59, "Pa 5f": 22, "Pb 6s": 18, "the rest": 1}, "shares_of_the_lowest_empty_state_percent": {"Pa 5f": 93, "Pb 6p": 3, "S 3p": 1, "the rest": 2}}, "structure": {"cell": {"a": 8.338, "b": 9.719, "c": 10.429}, "sites": [["Rb", "4e", 0, 0.25, 0.6944], ["Pb", "4a", 0, 0, 0], ["Pa", "4c", 0.25, 0.25, 0.25], ["S", "8h", 0, 0.0749, 0.2712], ["S", "8i", 0.2127, 0.25, 0.0049]], "relaxed_in": "r²SCAN+rVV10", "starting_structure": "a calculated one from the Alexandria database"}, "ground_state": {"method": "r²SCAN+rVV10", "program": "our DFT code", "energy_above_hull_meV_per_atom": 68, "magnetic_order": "none"}, "notes_on_the_results": {"notes": ["Part of Pb 6p lies far down, among the s bands, which pull its lower mark down to −11.6 eV, and can pull its centre too, which comes out at −3.66 eV, so neither is given as a value.", "Part of Pa 6d lies far down, among the s bands, which pull its lower mark down to −12.1 eV, and can pull its centre too, which comes out at −4.48 eV, so neither is given as a value.", "The highest energy at which Rb 4p holds most of the states is −10.16 eV, and the next band begins 2.25 eV above that.", "The remaining notes are on the crystal's structure and ground state.", "The crystal's relaxation moved far from the starting structure."]}, "run_times": {"this_property": ["Our DFT code, r²SCAN+rVV10 single point with density of states (14 atoms, 4×4×4 k-mesh, 9×9×9 k-mesh for the density of states): 40 s on 16 vCPUs (Intel Xeon)."]}}